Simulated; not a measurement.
{"material": "amorphous SiO₂/largely crystalline HfO₂ with an oxide layer of 75% Lu and 25% Rb", "family": "dipole layers between amorphous silica and largely crystalline hafnia", "design": {"dopant": "Rb", "codopant": "Lu", "share": 75}, "added_cations_1e14_per_cm2": {"Lu": 5.44, "Rb": 1.81}, "method": "Learned potentials made this structure. NEP89 quenched the two films, and PET-MAD relaxed them, and then, with every mass set to 25 u, melted the middle of the stack at 5000 K, held it at 3200 K for 4.5 ps, cooled it to 1400 K in 9 ps and then to 100 K, and relaxed it. r²SCAN at 500 eV (PAW, Γ point, dipole correction) then relaxed it for up to 12 steps, towards 0.12 eV/Å. Atoms tagged 0 stayed where the potentials put them, and those tagged 2 moved as one body. The undoped stacks' and crystalline oxides' values were calculated beforehand in the DFT code, with the same PAW files. A threshold shift is the vacuum step of a blank, which is the same stack with a layer of HfO₂, less this stack's.", "check_against_measurements": "This method missed its check: for six elements, differences between mean shifts were 0.32 V off, where 0.25 was allowed and predicting no change gives 0.44. That supports a large change's direction, and not its size. The other quantities are unchecked. No measured shift was compared for Lu. No measured shift was compared for Rb.", "limits": "There is no silicon channel, gate metal or fixed charge, and the layer was put at the interface by hand. The potentials have no explicit long-range electrostatics. PET-MAD's energies favour large dipoles more than r²SCAN's do, so it probably exaggerates differences between layers. The slab's free faces can set its gap. The melt's height is fixed by an assumed volume for each oxide, which the added thickness mostly repeats.", "note": "This is one small glass. Its step scatters from glass to glass by 0.6 to 1.2 V, depending on the layer, so only the mean of many is a prediction. A state's shares are as the DFT code divides it among the atoms, and another division would give other shares.", "zero_of_the_shifts": "The blank only adds HfO₂ to HfO₂, which should shift nothing, yet its vacuum step lies 0.26 ± 0.05 V from that of the stack with no layer, for an unknown cause. So the zero of these shifts is unsure by about that much, and those from the blank were mostly more negative than the measured ones.", "threshold_shift_of_all_cells_V": {"mean": -0.663, "standard_error": 0.092, "cells": 127, "mean_from_the_stack_with_no_layer": -0.401}, "r2SCAN": {"vacuum_step_hafnia_less_silica_eV": -1.972, "slab_gap_eV": 3.624, "highest_filled_state_shares": {"O": 0.92, "Si": 0.04, "Hf": 0.0, "Lu": 0.03, "Rb": 0.0}, "lowest_empty_state_shares": {"O": 0.39, "Si": 0.0, "Hf": 0.61, "Lu": 0.0, "Rb": 0.0}, "threshold_shift_V": 0.447, "largest_force_left_eV_per_angstrom": 0.104, "dopants": {"Lu": {"effective_coordination_number": 5.51, "oxygen_bond_angstrom": 2.211, "share_of_its_oxygens_on_Si": 0.38, "share_of_its_oxygens_on_Hf": 0.71}, "Rb": {"effective_coordination_number": 7.52, "oxygen_bond_angstrom": 3.108, "share_of_its_oxygens_on_Si": 0.76, "share_of_its_oxygens_on_Hf": 0.47}}, "Si_O_Si_bridges": 42, "oxygens_on_one_Si": 12, "O_O_bonds": 0}, "structure_from_the_learned_potentials": {"cell_angstrom": [10.5, 10.5, 29.0], "elements": "O Si Si O O O Si O O O O Si O Si Si O Si Si O O O Si Si O O O O O O O O O Si O O O Si Si O O O Si O O O O Si O Si O Si O O O O Si O O Si Si O O Si Si O O Si O Si O O O Hf O O Hf O O Hf O O O Hf Hf Hf O O Hf O O Hf O O Hf O O O Hf O O O O O O Hf Hf O O O O O O O O O O O Hf Hf O O O O O O Hf Hf O O Hf O O Hf Hf Hf O O O O Hf O Hf Hf Hf O O Lu O Lu O Rb Lu Lu O Lu O Lu O Rb O O O", "tags": "110111100111101011111011101101111001010000000011000001100111110010010000122122112221122122111222111111122111211212221221112122122211222221111221111111111111111111", "positions_angstrom": [[1.356, 2.529, 9.656], [1.818, 8.03, 9.303], [0.545, 3.571, 8.778], [4.14, 3.562, 16.578], [0.1, 4.764, 9.866], [5.8, 5.088, 12.478], [4.907, 3.726, 13.054], [4.433, 6.752, 5.191], [5.133, 9.379, 5.687], [8.576, 9.375, 10.585], [4.856, 5.506, 9.413], [10.137, 6.224, 10.408], [7.37, 0.042, 12.654], [8.955, 9.348, 6.827], [3.981, 9.656, 13.813], [5.259, 4.156, 5.247], [9.162, 5.259, 13.08], [7.23, 9.312, 11.608], [5.307, 5.639, 15.244], [4.416, 0.77, 10.052], [8.314, 4.18, 12.183], [8.358, 6.497, 8.081], [3.346, 10.322, 10.838], [5.954, 2.76, 12.089], [0.455, 2.223, 12.326], [4.256, 7.725, 7.628], [8.774, 6.559, 9.618], [9.846, 6.276, 12.002], [6.817, 6.023, 8.005], [3.371, 3.779, 13.143], [8.149, 5.891, 14.208], [0.905, 9.29, 18.689], [5.833, 0.207, 9.432], [9.848, 2.943, 7.804], [9.446, 10.3, 8.041], [4.008, 9.87, 12.219], [4.066, 5.213, 5.625], [0.782, 1.634, 10.908], [5.896, 3.523, 7.657], [5.955, 1.586, 5.732], [10.474, 4.151, 5.514], [6.244, 3.152, 6.111], [1.408, 8.662, 7.864], [2.59, 8.597, 5.624], [10.284, 9.016, 5.902], [8.441, 7.936, 7.401], [6.821, 4.091, 11.599], [9.909, 1.036, 10.28], [6.064, 0.06, 6.345], [7.864, 3.404, 5.925], [1.165, 8.214, 6.331], [2.559, 4.74, 5.177], [1.379, 4.453, 7.68], [7.346, 0.886, 9.416], [1.922, 0.508, 11.122], [1.242, 4.994, 6.129], [0.971, 6.608, 6.16], [2.496, 6.571, 9.167], [5.458, 4.156, 15.838], [8.815, 0.134, 9.55], [6.071, 9.402, 10.4], [6.941, 4.163, 9.997], [9.262, 3.897, 6.589], [3.867, 6.323, 8.418], [2.883, 8.995, 10.009], [5.434, 0.229, 7.845], [4.122, 8.143, 6.03], [0.555, 7.584, 10.226], [6.134, 4.733, 8.718], [9.126, 5.378, 7.231], [7.634, 10.082, 6.188], [3.843, 5.244, 7.224], [3.87, 2.397, 18.163], [5.536, 7.649, 22.006], [5.534, 10.372, 21.813], [0.269, 2.257, 17.589], [9.035, 7.648, 22.005], [7.287, 5.162, 23.767], [0.146, 7.467, 18.136], [7.106, 7.958, 12.492], [9.038, 10.372, 21.813], [0.284, 2.722, 23.817], [9.035, 3.87, 23.394], [9.152, 4.777, 19.557], [7.39, 2.162, 17.877], [3.784, 5.163, 23.768], [9.033, 2.398, 22.005], [3.959, 7.506, 18.501], [3.784, 7.971, 23.82], [7.285, 2.721, 23.823], [9.149, 10.283, 19.609], [0.548, 3.798, 19.279], [0.541, 3.692, 16.283], [9.036, 9.119, 23.396], [0.286, 7.971, 23.819], [0.286, 10.413, 23.77], [7.323, 6.195, 20.059], [2.01, 5.145, 19.73], [3.553, 8.719, 16.943], [2.452, 9.64, 14.329], [7.26, 0.615, 19.849], [5.835, 8.701, 18.529], [8.896, 8.496, 18.807], [0.284, 5.163, 23.768], [2.036, 3.869, 23.394], [6.363, 7.067, 14.202], [3.561, 3.904, 19.459], [5.403, 6.026, 18.198], [7.285, 10.412, 23.77], [0.424, 8.003, 16.306], [4.731, 8.251, 14.198], [9.037, 5.122, 21.81], [0.627, 1.056, 15.952], [2.036, 10.371, 21.813], [5.536, 5.123, 21.811], [5.536, 2.398, 22.007], [6.86, 3.917, 16.643], [5.536, 3.869, 23.394], [7.285, 6.534, 22.294], [2.083, 6.527, 18.215], [3.598, 9.079, 19.791], [0.208, 6.309, 20.12], [2.036, 2.397, 22.005], [6.937, 0.948, 16.346], [3.785, 2.722, 23.82], [3.785, 1.282, 22.296], [5.736, 4.715, 19.735], [7.286, 7.97, 23.821], [2.034, 5.122, 21.811], [2.035, 9.118, 23.395], [9.168, 0.951, 18.044], [9.147, 5.985, 17.815], [0.284, 6.533, 22.293], [5.536, 9.119, 23.396], [0.284, 1.283, 22.294], [2.035, 7.649, 22.003], [3.785, 10.413, 23.771], [0.279, 0.9, 20.223], [2.074, 1.358, 18.18], [2.08, 0.002, 19.739], [6.888, 7.964, 15.934], [7.284, 1.283, 22.296], [3.785, 6.534, 22.293], [5.321, 10.28, 19.67], [8.738, 2.592, 14.8], [5.699, 2.843, 18.791], [6.97, 1.443, 14.194], [3.799, 1.15, 20.198], [0.313, 2.552, 14.356], [8.998, 3.397, 17.838], [10.477, 9.124, 12.797], [7.283, 7.208, 18.02], [1.68, 9.688, 16.264], [10.319, 4.672, 14.014], [8.984, 4.482, 15.9], [4.825, 0.591, 17.91], [5.525, 9.68, 16.349], [3.771, 6.335, 20.242], [2.362, 5.842, 14.971], [7.55, 3.687, 19.908], [4.934, 0.256, 14.573], [5.65, 3.224, 14.474]]}, "structure_after_r2SCAN": {"cell_angstrom": [10.5, 10.5, 29.0], "elements": "O Si Si O O O Si O O O O Si O Si Si O Si Si O O O Si Si O O O O O O O O O Si O O O Si Si O O O Si O O O O Si O Si O Si O O O O Si O O Si Si O O Si Si O O Si O Si O O O Hf O O Hf O O Hf O O O Hf Hf Hf O O Hf O O Hf O O Hf O O O Hf O O O O O O Hf Hf O O O O O O O O O O O Hf Hf O O O O O O Hf Hf O O Hf O O Hf Hf Hf O O O O Hf O Hf Hf Hf O O Lu O Lu O Rb Lu Lu O Lu O Lu O Rb O O O", "tags": "110111100111101011111011101101111001010000000011000001100111110010010000122122112221122122111222111111122111211212221221112122122211222221111221111111111111111111", "positions_angstrom": [[1.371, 2.489, 9.593], [1.826, 8.015, 9.286], [0.545, 3.571, 8.778], [4.204, 3.394, 16.463], [0.122, 4.747, 9.876], [5.921, 5.015, 12.444], [4.993, 3.642, 12.952], [4.433, 6.752, 5.191], [5.133, 9.379, 5.687], [8.591, 9.301, 10.514], [4.86, 5.505, 9.419], [10.161, 6.214, 10.392], [7.381, -0.111, 12.588], [8.955, 9.348, 6.827], [4.016, 9.532, 13.714], [5.259, 4.156, 5.247], [9.243, 5.156, 13.018], [7.241, 9.188, 11.508], [5.343, 5.498, 15.137], [4.452, 0.754, 10.055], [8.423, 4.085, 12.093], [8.358, 6.497, 8.081], [3.372, 10.28, 10.787], [6.038, 2.691, 11.983], [0.525, 2.244, 12.232], [4.256, 7.725, 7.628], [8.792, 6.542, 9.616], [9.897, 6.239, 11.997], [6.817, 6.023, 8.005], [3.46, 3.734, 12.997], [8.202, 5.751, 14.138], [0.945, 9.072, 18.532], [5.852, 0.18, 9.419], [9.848, 2.943, 7.804], [9.446, 10.3, 8.041], [4.056, 9.775, 12.135], [4.066, 5.213, 5.625], [0.822, 1.591, 10.84], [5.896, 3.523, 7.657], [5.955, 1.586, 5.732], [10.474, 4.151, 5.514], [6.244, 3.152, 6.111], [1.408, 8.662, 7.864], [2.59, 8.597, 5.624], [10.284, 9.016, 5.902], [8.441, 7.936, 7.401], [6.923, 4.017, 11.534], [9.925, 0.977, 10.293], [6.064, 0.06, 6.345], [7.864, 3.404, 5.925], [1.165, 8.214, 6.331], [2.559, 4.74, 5.177], [1.379, 4.453, 7.68], [7.358, 0.868, 9.438], [1.95, 0.462, 11.082], [1.242, 4.994, 6.129], [0.971, 6.608, 6.16], [2.486, 6.55, 9.147], [5.511, 4.02, 15.736], [8.822, 0.105, 9.54], [6.085, 9.324, 10.31], [7.001, 4.152, 9.945], [9.262, 3.897, 6.589], [3.867, 6.323, 8.418], [2.924, 8.964, 9.953], [5.434, 0.229, 7.845], [4.122, 8.143, 6.03], [0.569, 7.578, 10.222], [6.134, 4.733, 8.718], [9.126, 5.378, 7.231], [7.634, 10.082, 6.188], [3.843, 5.244, 7.224], [3.931, 2.184, 18.004], [5.601, 7.411, 21.816], [5.599, 10.134, 21.622], [0.323, 2.044, 17.464], [9.1, 7.41, 21.814], [7.352, 4.924, 23.577], [0.209, 7.256, 17.945], [7.132, 7.808, 12.348], [9.103, 10.134, 21.623], [0.35, 2.483, 23.627], [9.1, 3.631, 23.204], [9.205, 4.563, 19.393], [7.448, 1.961, 17.742], [3.849, 4.925, 23.577], [9.098, 2.16, 21.814], [4.016, 7.3, 18.312], [3.849, 7.733, 23.629], [7.35, 2.483, 23.632], [9.222, 10.059, 19.419], [0.614, 3.578, 19.144], [0.612, 3.503, 16.195], [9.102, 8.88, 23.206], [0.351, 7.732, 23.628], [0.351, 10.175, 23.579], [7.384, 5.982, 19.876], [2.072, 4.934, 19.541], [3.614, 8.528, 16.788], [2.479, 9.464, 14.2], [7.332, 0.401, 19.688], [5.905, 8.483, 18.366], [8.95, 8.277, 18.62], [0.349, 4.925, 23.577], [2.101, 3.63, 23.204], [6.406, 6.894, 14.044], [3.612, 3.681, 19.3], [5.46, 5.818, 18.01], [7.35, 10.173, 23.579], [0.494, 7.818, 16.133], [4.807, 8.142, 14.093], [9.102, 4.884, 21.62], [0.65, 0.858, 15.809], [2.101, 10.133, 21.622], [5.601, 4.885, 21.621], [5.601, 2.16, 21.816], [6.914, 3.755, 16.536], [5.601, 3.631, 23.204], [7.35, 6.296, 22.103], [2.146, 6.32, 18.033], [3.662, 8.861, 19.612], [0.274, 6.097, 19.938], [2.101, 2.159, 21.814], [6.994, 0.755, 16.212], [3.85, 2.484, 23.63], [3.85, 1.044, 22.105], [5.781, 4.509, 19.548], [7.351, 7.732, 23.631], [2.099, 4.884, 21.621], [2.101, 8.88, 23.205], [9.22, 0.734, 17.878], [9.216, 5.777, 17.629], [0.349, 6.295, 22.103], [5.601, 8.881, 23.206], [0.349, 1.044, 22.104], [2.1, 7.411, 21.812], [3.85, 10.174, 23.58], [0.351, 0.69, 20.031], [2.152, 1.108, 17.974], [2.15, -0.22, 19.555], [6.96, 7.778, 15.776], [7.349, 1.045, 22.105], [3.85, 6.296, 22.103], [5.39, 10.064, 19.482], [8.795, 2.429, 14.683], [5.749, 2.618, 18.651], [7.017, 1.321, 14.095], [3.857, 0.933, 20.014], [0.387, 2.404, 14.267], [9.063, 3.187, 17.713], [10.45, 9.07, 12.751], [7.344, 6.998, 17.822], [1.738, 9.519, 16.143], [10.387, 4.549, 13.953], [9.048, 4.321, 15.795], [4.894, 0.382, 17.745], [5.593, 9.478, 16.175], [3.843, 6.112, 20.053], [2.441, 5.8, 14.682], [7.6, 3.482, 19.746], [4.922, 0.15, 14.493], [5.701, 3.096, 14.367]]}, "run_times": ["melt and quench of 2 cells with the learned potential PET-MAD, 64 runs (162 atoms): 2,003 to 5,338 s each on 4 vCPUs (AMD EPYC, Intel Xeon).", "r²SCAN relaxation, 128 runs (162 atoms): 145 to 901 s each on 16 vCPUs (AMD EPYC, Intel Xeon).", "HSE06 single point, 4 runs (162 atoms): 586 to 920 s each on 16 vCPUs (AMD EPYC, Intel Xeon)."]}